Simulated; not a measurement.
{"formula": "BaCuTeF", "space_group": "P4/nmm", "property": "relaxed structure and ground state", "method": {"name": "revPBE+D3", "program": "dft", "in_general": "The crystal is relaxed with density functional theory in a plane-wave PAW code, using revPBE+D3, with spin. That is revPBE, a GGA functional, with the D3(BJ) correction for dispersion forces. DFT starts from a learned potential's guess (PET-MAD or PET-OMat) where that lies near the starting structure, and from the starting structure too where the guess goes far. A few collinear magnetic orders are tried wherever a moment survives, and the relaxation keeps the starting symmetry unless such an order lowers it. All this is at 0 K, for perfectly ordered crystals, without zero-point energy, spin–orbit coupling or a Hubbard U.", "caveats": ["Spin–orbit coupling, which is left out, may narrow this gap. In our tests on 257 tellurides, pooled over methods from PBE and r²SCAN to hybrids and G₀W₀, it took 0.2 eV off the gap in the median, and up to 0.6."]}, "structure": {"origin_choice": 2, "cell": {"a": 4.368, "c": 9.352}, "sites": [["Ba", "2c", 0.25, 0.25, 0.3387], ["Cu", "2a", 0.75, 0.25, 0], ["Te", "2c", 0.25, 0.25, 0.8381], ["F", "2b", 0.75, 0.25, 0.5]], "relaxed_in": "revPBE+D3", "starting_structure": "a calculated one from the Materials Project", "before_relaxation": {"space_group": "P4/nmm", "origin_choice": 2, "cell": {"a": 4.449, "c": 9.527}, "sites": [["Ba", "2c", 0.25, 0.25, 0.3412], ["Cu", "2a", 0.75, 0.25, 0], ["Te", "2c", 0.25, 0.25, 0.8409], ["F", "2b", 0.75, 0.25, 0.5]]}}, "values": {"volume_Å3_per_atom": 22.31, "density_g_per_cm3": 6.47, "formation_energy_eV_per_atom": -1.883, "band_gap_eV": 0.97, "least_direct_gap_eV": 0.97, "magnetic_order": "none"}, "notes_on_the_results": {"notes": ["Relaxed BaCuTeF: space group P4/nmm, 8 atoms in the primitive cell, 22.31 Å³ per atom, 6.47 g/cm³", "Neighbours: Ba has 4 F at 2.65 Å and 4 Te at 3.50 Å [BaF₄Te₄ square antiprism]. Cu has 4 Te at 2.66 Å and 4 Cu at 3.09 Å [CuTe₄ tetrahedron]. Te has 4 Cu at 2.66 Å and 4 Ba at 3.50 Å. F has 4 Ba at 2.65 Å. The shortest Ba–Cu distance is 3.85 Å.", "Formation energy: −1.883 eV per atom, from bcc Ba (space group Im-3m), fcc Cu (space group Fm-3m), trigonal Te (space group P3_121) and F₂ molecules.", "Magnetism: no moments survive from a start with parallel spins.", "Band gap (revPBE+D3): 0.97 eV, direct, at Γ. Spin–orbit coupling, which is left out, may narrow this gap. In our tests on 257 tellurides, pooled over methods from PBE and r²SCAN to hybrids and G₀W₀, it took 0.2 eV off the gap in the median, and up to 0.6."]}, "run_times": {"this_calculation": ["revPBE+D3 single point, 3 runs (8 atoms): from 7 s (216 k-points) to 8 s (256 k-points) on 4 vCPUs (AMD EPYC), summing to 23 s.", "revPBE+D3 relaxation, 2 runs (8 atoms): 7 s (75 k-points, 5 steps) and 8 s (100 k-points, 3 steps) on 4 vCPUs (AMD EPYC).", "revPBE+D3 single point with band energies, 4 runs (8 atoms, 128 k-points): from 5 s (bands at 4 k-points) to 10 s (bands at 72 k-points) on 4 vCPUs (AMD EPYC), summing to 26 s.", "s-dftd3, D3 dispersion energies at several volumes (8 atoms): 1 s on 4 vCPUs (Intel Xeon).", "Together these used 4.3 vCPU-minutes."]}}